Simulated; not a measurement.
{"formula": "InTaO4", "space_group": "Pnc2", "property": "second-order optical susceptibility", "method": {"name": "r²SCAN perturbation theory to third order, for the electrons at low frequency with the ions held", "program": "The DFT code, with our own scripts for the figures over directions", "known_error": "In our tests on 17 crystals with gaps over 1.5 eV in r²SCAN, a main entry was typically 15% from the one measured with infrared light and at worst 3 times it, in NaNO₂, and small entries were far rougher."}, "notes": ["The response has local fields but no excitons, and keeps r²SCAN's own gap, which is about 4.1 eV on its k-mesh, though a mesh can miss the band edges.", "d is half of χ⁽²⁾, in Voigt's notation with x, y and z along a, b and c. Symmetry, and Kleinman's at low frequency, gives the entries that aren't listed, and all change sign in the inverted crystal.", "A powder's d is Kurtz and Perry's root mean square over orientations, which ignores phase matching. The largest d is a size, without its sign.", "A direction in square brackets is a lattice vector's.", "The values leave out spin–orbit coupling.", "The remaining notes are on the crystal's structure and ground state.", "In a wide-gap oxide of Ti, V, Nb, Ta, Mo or W, the gap in r²SCAN is typically 0 to 15% below the measured edge of absorption, by our tests."], "caution": "The crystal's structure or ground state is in some doubt; see the notes after the results.", "values": {"powder_d_pm_per_V": 2.2, "largest_d_with_pump_and_harmonic_polarised_alike_pm_per_V": 2.8, "light_polarised_for_that_d": "along [011]", "d_pm_per_V": {"d33": -2.33, "d32": -1.84, "d31": -1.61}, "refractive_indices_for_light_polarised": {"along a": 2.162, "along b": 2.162, "along c": 2.084}, "miller_ratio_pm_per_V": 0.049}, "structure": {"cell": {"a": 5.237, "b": 4.804, "c": 5.774}, "sites": [["In", "2a", 0, 0, 0], ["Ta", "2b", 0.5, 0, 0.3624], ["O", "4c", 0.1922, 0.2095, 0.2879], ["O", "4c", 0.3483, 0.7409, 0.5689]], "relaxed_in": "r²SCAN", "starting_structure": "a calculated one from the Alexandria database"}, "ground_state": {"method": "r²SCAN", "program": "dft", "energy_above_hull_meV_per_atom": 30, "magnetic_order": "none"}, "notes_on_the_results": {"notes": ["Miller's ratio is the powder's d over the cube of the mean linear susceptibility. The run bounds its own numerical error at 0.01 pm/V in an entry of d.", "The remaining notes are on the crystal's structure and ground state.", "The crystal lies 30 meV per atom above another structure of this formula, a measured one (COD 4329321) in space group P2/c."]}, "run_times": {"this_property": ["r²SCAN DFPT Raman tensors and χ⁽²⁾ with their ground state (12 atoms, 36 k-points, 4×4×4 k-mesh for the density and further k-points of its own for the field's response): 46 s on 16 vCPUs (Intel Xeon)."]}}